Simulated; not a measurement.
{"series": "the reactions of one O vacancy (at O100, a vacancy of O) in a stack of HfO₂/SiO₂ on Si₀.₇₅Ge₀.₂₅(001), by the reagent", "what_changes": "the reagent", "about": "These values are gathered from the members' own records, and the series may have further members that aren't given here. A pair of members is compared in the methods that have both. The methods disagree on it if two put it in opposite orders, each by more than any stated margin, and it's otherwise too close to tell if one is within that margin. Signs are counted likewise. A percentage is null where the mean size is within the margin. Agreement between methods doesn't show that they're right.", "quantities": [{"quantity": "the barrier from the start, in eV", "methods_and_checks": ["Plane-wave PAW DFT, with waves that fade out about a cutoff of 510 eV and end at 561, the one k-point (¼, ¼, ¼) and 0.01 eV of Gaussian smearing. A learned potential proposed each route, and r²SCAN and HSE06 each relaxed its ends and its elastic band, unless a member's note says otherwise. The other hybrids are single points on HSE06's path, and the other functionals on r²SCAN's. Each member has its own lowest route, so the partner atoms can differ, as well as what the series changes. A route has a start and an end. Each is this route's own local minimum, with the reactants or the products side by side, and their lowest form can lie well under it. A site alone was relaxed once from the clean stack's structure, with no search for lower forms. Against 10 measured activation energies of H₂'s reaction with dangling bonds and of the H's loss, with zero-point terms, HSE06 was 0.35 eV off on average (16% of their size). That missed our marks, but beat predicting no change between like cases. The others' mean misses were: HISS 0.36 eV (17%), r²SCAN 0.39 eV (18%). At the Si and Ge of a channel, its barriers counted from H₂ in the gas were on average 0.33 eV too low (21%), and its energies to free an H atom 0.48 eV too high (18%). Some of the measured barriers count from H₂ dissolved in the oxide, which could move that first error by 0.1 eV (6%) either way. Those are all in Si, SiGe, SiC or SiO₂, and no other material's, passivant's or step's energy was checked."], "members": [{"member": "HF", "note": "The step is Si–Si + HF → Si–F + H–Si. In r²SCAN another route's end, with the products placed otherwise, lies 0.08 eV under this one's, so the barrier from there is that much higher.", "HSE06": 1.25, "HISS": 1.35, "r²SCAN": 1.11, "r²SCAN+rVV10": 1.09, "RPBE": 1.15}, {"member": "H₂", "note": "The step is Si–Si + H₂ → Si–H + H–Si. In r²SCAN another route's start, with the reactants placed otherwise, lies 0.41 eV under this one's, so the barrier from there is that much higher.", "HSE06": 1.19, "HISS": 1.32, "r²SCAN": 1.12, "r²SCAN+rVV10": 1.12, "RPBE": 1.08}, {"member": "H₂O", "note": "The step is Si–Si + H₂O → Si–OH + H–Si.", "HSE06": 0.67, "HISS": 0.82, "r²SCAN": 0.69, "r²SCAN+rVV10": 0.68, "RPBE": 0.54}], "agreement": {"margin": 0.05, "all methods": {"on_each_member's_sign": {"agree": 3, "disagree": 0}, "on_each_pair's_order": {"agree": 2, "disagree": 0, "too_close_to_tell": 1}}, "HISS against HSE06": {"on_each_member's_sign": {"agree": 3, "disagree": 0}, "on_each_pair's_order": {"agree": 2, "disagree": 0, "too_close_to_tell": 1}, "mean_difference": 0.127, "mean_absolute_difference_as_percent_of_the_mean_size": 12.2, "mean_absolute_difference_in_changes_between_members_as_percent_of_their_mean_size": 8.6}, "r²SCAN against HSE06": {"on_each_member's_sign": {"agree": 3, "disagree": 0}, "on_each_pair's_order": {"agree": 2, "disagree": 0, "too_close_to_tell": 1}, "mean_difference": -0.0633, "mean_absolute_difference_as_percent_of_the_mean_size": 7.4, "mean_absolute_difference_in_changes_between_members_as_percent_of_their_mean_size": 27.6}, "r²SCAN+rVV10 against HSE06": {"on_each_member's_sign": {"agree": 3, "disagree": 0}, "on_each_pair's_order": {"agree": 2, "disagree": 0, "too_close_to_tell": 1}, "mean_difference": -0.0733, "mean_absolute_difference_as_percent_of_the_mean_size": 7.7, "mean_absolute_difference_in_changes_between_members_as_percent_of_their_mean_size": 29.3}, "RPBE against HSE06": {"on_each_member's_sign": {"agree": 3, "disagree": 0}, "on_each_pair's_order": {"agree": 3, "disagree": 0}, "mean_difference": -0.113, "mean_absolute_difference_as_percent_of_the_mean_size": 10.9, "mean_absolute_difference_in_changes_between_members_as_percent_of_their_mean_size": 5.2}}}, {"quantity": "the reverse barrier, in eV", "methods_and_checks": ["Plane-wave PAW DFT, with waves that fade out about a cutoff of 510 eV and end at 561, the one k-point (¼, ¼, ¼) and 0.01 eV of Gaussian smearing. A learned potential proposed each route, and r²SCAN and HSE06 each relaxed its ends and its elastic band, unless a member's note says otherwise. The other hybrids are single points on HSE06's path, and the other functionals on r²SCAN's. Each member has its own lowest route, so the partner atoms can differ, as well as what the series changes. A route has a start and an end. Each is this route's own local minimum, with the reactants or the products side by side, and their lowest form can lie well under it. A site alone was relaxed once from the clean stack's structure, with no search for lower forms. Against 10 measured activation energies of H₂'s reaction with dangling bonds and of the H's loss, with zero-point terms, HSE06 was 0.35 eV off on average (16% of their size). That missed our marks, but beat predicting no change between like cases. The others' mean misses were: HISS 0.36 eV (17%), r²SCAN 0.39 eV (18%). At the Si and Ge of a channel, its barriers counted from H₂ in the gas were on average 0.33 eV too low (21%), and its energies to free an H atom 0.48 eV too high (18%). Some of the measured barriers count from H₂ dissolved in the oxide, which could move that first error by 0.1 eV (6%) either way. Those are all in Si, SiGe, SiC or SiO₂, and no other material's, passivant's or step's energy was checked."], "members": [{"member": "HF", "note": "The step is Si–Si + HF → Si–F + H–Si. In r²SCAN another route's end, with the products placed otherwise, lies 0.08 eV under this one's, so the barrier from there is that much higher.", "HSE06": 2.8, "HISS": 3.08, "r²SCAN": 2.75, "r²SCAN+rVV10": 2.72, "RPBE": 2.47}, {"member": "H₂", "note": "The step is Si–Si + H₂ → Si–H + H–Si. In r²SCAN another route's start, with the reactants placed otherwise, lies 0.41 eV under this one's, so the barrier from there is that much higher.", "HSE06": 2.41, "HISS": 2.67, "r²SCAN": 2.35, "r²SCAN+rVV10": 2.33, "RPBE": 2.23}, {"member": "H₂O", "note": "The step is Si–Si + H₂O → Si–OH + H–Si.", "HSE06": 2.14, "HISS": 2.42, "r²SCAN": 2.17, "r²SCAN+rVV10": 2.14, "RPBE": 1.92}], "agreement": {"margin": 0.05, "all methods": {"on_each_member's_sign": {"agree": 3, "disagree": 0}, "on_each_pair's_order": {"agree": 3, "disagree": 0}}, "HISS against HSE06": {"on_each_member's_sign": {"agree": 3, "disagree": 0}, "on_each_pair's_order": {"agree": 3, "disagree": 0}, "mean_difference": 0.273, "mean_absolute_difference_as_percent_of_the_mean_size": 11.2, "mean_absolute_difference_in_changes_between_members_as_percent_of_their_mean_size": 3.0}, "r²SCAN against HSE06": {"on_each_member's_sign": {"agree": 3, "disagree": 0}, "on_each_pair's_order": {"agree": 3, "disagree": 0}, "mean_difference": -0.0267, "mean_absolute_difference_as_percent_of_the_mean_size": 1.9, "mean_absolute_difference_in_changes_between_members_as_percent_of_their_mean_size": 13.6}, "r²SCAN+rVV10 against HSE06": {"on_each_member's_sign": {"agree": 3, "disagree": 0}, "on_each_pair's_order": {"agree": 3, "disagree": 0}, "mean_difference": -0.0533, "mean_absolute_difference_as_percent_of_the_mean_size": 2.2, "mean_absolute_difference_in_changes_between_members_as_percent_of_their_mean_size": 12.1}, "RPBE against HSE06": {"on_each_member's_sign": {"agree": 3, "disagree": 0}, "on_each_pair's_order": {"agree": 3, "disagree": 0}, "mean_difference": -0.243, "mean_absolute_difference_as_percent_of_the_mean_size": 9.9, "mean_absolute_difference_in_changes_between_members_as_percent_of_their_mean_size": 22.7}}}, {"quantity": "the reaction energy, in eV", "methods_and_checks": ["Plane-wave PAW DFT, with waves that fade out about a cutoff of 510 eV and end at 561, the one k-point (¼, ¼, ¼) and 0.01 eV of Gaussian smearing. A learned potential proposed each route, and r²SCAN and HSE06 each relaxed its ends and its elastic band, unless a member's note says otherwise. The other hybrids are single points on HSE06's path, and the other functionals on r²SCAN's. Each member has its own lowest route, so the partner atoms can differ, as well as what the series changes. A route has a start and an end. Each is this route's own local minimum, with the reactants or the products side by side, and their lowest form can lie well under it. A site alone was relaxed once from the clean stack's structure, with no search for lower forms. Against 10 measured activation energies of H₂'s reaction with dangling bonds and of the H's loss, with zero-point terms, HSE06 was 0.35 eV off on average (16% of their size). That missed our marks, but beat predicting no change between like cases. The others' mean misses were: HISS 0.36 eV (17%), r²SCAN 0.39 eV (18%). At the Si and Ge of a channel, its barriers counted from H₂ in the gas were on average 0.33 eV too low (21%), and its energies to free an H atom 0.48 eV too high (18%). Some of the measured barriers count from H₂ dissolved in the oxide, which could move that first error by 0.1 eV (6%) either way. Those are all in Si, SiGe, SiC or SiO₂, and no other material's, passivant's or step's energy was checked."], "members": [{"member": "HF", "note": "The step is Si–Si + HF → Si–F + H–Si. In r²SCAN another route's end, with the products placed otherwise, lies 0.08 eV under this one's, so the barrier from there is that much higher.", "HSE06": -1.55, "HISS": -1.72, "r²SCAN": -1.64, "r²SCAN+rVV10": -1.63, "RPBE": -1.32}, {"member": "H₂", "note": "The step is Si–Si + H₂ → Si–H + H–Si. In r²SCAN another route's start, with the reactants placed otherwise, lies 0.41 eV under this one's, so the barrier from there is that much higher.", "HSE06": -1.21, "HISS": -1.35, "r²SCAN": -1.23, "r²SCAN+rVV10": -1.22, "RPBE": -1.15}, {"member": "H₂O", "note": "The step is Si–Si + H₂O → Si–OH + H–Si.", "HSE06": -1.47, "HISS": -1.59, "r²SCAN": -1.49, "r²SCAN+rVV10": -1.46, "RPBE": -1.38}], "agreement": {"margin": 0.05, "all methods": {"on_each_member's_sign": {"agree": 3, "disagree": 0}, "on_each_pair's_order": {"agree": 2, "disagree": 1}}, "HISS against HSE06": {"on_each_member's_sign": {"agree": 3, "disagree": 0}, "on_each_pair's_order": {"agree": 3, "disagree": 0}, "mean_difference": -0.143, "mean_absolute_difference_as_percent_of_the_mean_size": 10.2, "mean_absolute_difference_in_changes_between_members_as_percent_of_their_mean_size": 14.7}, "r²SCAN against HSE06": {"on_each_member's_sign": {"agree": 3, "disagree": 0}, "on_each_pair's_order": {"agree": 3, "disagree": 0}, "mean_difference": -0.0433, "mean_absolute_difference_as_percent_of_the_mean_size": 3.1, "mean_absolute_difference_in_changes_between_members_as_percent_of_their_mean_size": 20.6}, "r²SCAN+rVV10 against HSE06": {"on_each_member's_sign": {"agree": 3, "disagree": 0}, "on_each_pair's_order": {"agree": 3, "disagree": 0}, "mean_difference": -0.0267, "mean_absolute_difference_as_percent_of_the_mean_size": 2.4, "mean_absolute_difference_in_changes_between_members_as_percent_of_their_mean_size": 26.5}, "RPBE against HSE06": {"on_each_member's_sign": {"agree": 3, "disagree": 0}, "on_each_pair's_order": {"agree": 2, "disagree": 1}, "mean_difference": 0.127, "mean_absolute_difference_as_percent_of_the_mean_size": 9.0, "mean_absolute_difference_in_changes_between_members_as_percent_of_their_mean_size": 50.0}}}, {"quantity": "the top's height over the separated reactants, with the site neutral, any molecule in the gas and any carrier at the band edge of Si₀.₇₅Ge₀.₂₅, in eV", "methods_and_checks": ["Plane-wave PAW DFT, with waves that fade out about a cutoff of 510 eV and end at 561, the one k-point (¼, ¼, ¼) and 0.01 eV of Gaussian smearing. A learned potential proposed each route, and r²SCAN and HSE06 each relaxed its ends and its elastic band, unless a member's note says otherwise. The other hybrids are single points on HSE06's path, and the other functionals on r²SCAN's. Each member has its own lowest route, so the partner atoms can differ, as well as what the series changes. A route has a start and an end. Each is this route's own local minimum, with the reactants or the products side by side, and their lowest form can lie well under it. A site alone was relaxed once from the clean stack's structure, with no search for lower forms. Against 10 measured activation energies of H₂'s reaction with dangling bonds and of the H's loss, with zero-point terms, HSE06 was 0.35 eV off on average (16% of their size). That missed our marks, but beat predicting no change between like cases. The others' mean misses were: HISS 0.36 eV (17%), r²SCAN 0.39 eV (18%). At the Si and Ge of a channel, its barriers counted from H₂ in the gas were on average 0.33 eV too low (21%), and its energies to free an H atom 0.48 eV too high (18%). Some of the measured barriers count from H₂ dissolved in the oxide, which could move that first error by 0.1 eV (6%) either way. Those are all in Si, SiGe, SiC or SiO₂, and no other material's, passivant's or step's energy was checked."], "members": [{"member": "HF", "note": "The step is Si–Si + HF → Si–F + H–Si. In r²SCAN another route's end, with the products placed otherwise, lies 0.08 eV under this one's, so the barrier from there is that much higher.", "HSE06": 1.09, "HISS": 1.16, "r²SCAN": 0.79, "r²SCAN+rVV10": 0.63, "RPBE": 1.29}, {"member": "H₂", "note": "The step is Si–Si + H₂ → Si–H + H–Si. In r²SCAN another route's start, with the reactants placed otherwise, lies 0.41 eV under this one's, so the barrier from there is that much higher.", "HSE06": 1.66, "HISS": 1.77, "r²SCAN": 1.59, "r²SCAN+rVV10": 1.5, "RPBE": 1.86}, {"member": "H₂O", "note": "The step is Si–Si + H₂O → Si–OH + H–Si.", "HSE06": 0.71, "HISS": 0.8, "r²SCAN": 0.52, "r²SCAN+rVV10": 0.31, "RPBE": 1.0}], "agreement": {"margin": 0.05, "all methods": {"on_each_member's_sign": {"agree": 3, "disagree": 0}, "on_each_pair's_order": {"agree": 3, "disagree": 0}}, "HISS against HSE06": {"on_each_member's_sign": {"agree": 3, "disagree": 0}, "on_each_pair's_order": {"agree": 3, "disagree": 0}, "mean_difference": 0.09, "mean_absolute_difference_as_percent_of_the_mean_size": 7.8, "mean_absolute_difference_in_changes_between_members_as_percent_of_their_mean_size": 4.2}, "r²SCAN against HSE06": {"on_each_member's_sign": {"agree": 3, "disagree": 0}, "on_each_pair's_order": {"agree": 3, "disagree": 0}, "mean_difference": -0.187, "mean_absolute_difference_as_percent_of_the_mean_size": 16.2, "mean_absolute_difference_in_changes_between_members_as_percent_of_their_mean_size": 24.2}, "r²SCAN+rVV10 against HSE06": {"on_each_member's_sign": {"agree": 3, "disagree": 0}, "on_each_pair's_order": {"agree": 3, "disagree": 0}, "mean_difference": -0.34, "mean_absolute_difference_as_percent_of_the_mean_size": 29.5, "mean_absolute_difference_in_changes_between_members_as_percent_of_their_mean_size": 31.6}, "RPBE against HSE06": {"on_each_member's_sign": {"agree": 3, "disagree": 0}, "on_each_pair's_order": {"agree": 3, "disagree": 0}, "mean_difference": 0.23, "mean_absolute_difference_as_percent_of_the_mean_size": 19.9, "mean_absolute_difference_in_changes_between_members_as_percent_of_their_mean_size": 9.5}}}]}